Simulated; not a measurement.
{"formula": "Ag12TeO7", "space_group": "R-3", "property": "relaxed structure and formation energy", "method": {"name": "r²SCAN", "program": "dft", "known_error": "On oxides and halides in our tests, it missed measured formation enthalpies by 0.07 eV per atom and volumes by 1% on average. Its competing phases and elements may have used any of our builds. Put on one zero, their energies agreed within 0.13 meV per atom in nine of ten, but about one magnetic run in fifty ended in another state."}, "notes": ["A learned potential took the relaxation's first steps, and DFT finished it. No distortion of lower symmetry was looked for, except any that an order of spins or orbitals brings, so the crystal may be unstable against one.", "The values with spin–orbit coupling rest on a further run, with no atom moved. All the others leave it out.", "The hull is built from a list of measured and predicted phases of these elements, in the same method. Most of those were relaxed by a learned potential and then loosely by DFT, which in a few left the potential's cell as it was.", "In our tests the cohesive energies of 22 transition metals missed by 0.4 eV per atom on average, and a compound carries its elements' errors in proportion.", "The states at the Fermi level are averaged over about 0.1 eV.", "A label such as Ag1 counts that element's sites, in the structure's order.", "The formation energy is relative to fcc Ag, trigonal Te and O₂ molecules.", "Our list of phases has no other structure of this formula, so none was compared."], "structure": {"cell": {"a": 11.413, "c": 7.824}, "sites": [["Ag", "18f", 0.0142, 0.4059, 0.6908], ["Ag", "18f", 0.072, 0.8735, 0.3549], ["Te", "3a", 0, 0, 0], ["O", "3b", 0, 0, 0.5], ["O", "18f", 0.0711, 0.9087, 0.8593]], "relaxed_in": "r²SCAN", "before_relaxation": {"source": "a calculated one from the Alexandria database", "space_group": "R-3", "cell": {"a": 11.603, "c": 7.956}, "sites": [["Ag", "18f", 0.0192, 0.4046, 0.6991], ["Ag", "18f", 0.0754, 0.8774, 0.3546], ["Te", "3a", 0, 0, 0], ["O", "3b", 0, 0, 0.5], ["O", "18f", 0.0738, 0.9115, 0.8593]]}}, "values": {"formation_energy_eV_per_atom": -0.285, "energy_above_hull_meV_per_atom": 61, "cohesive_energy_eV_per_atom": 3.11, "band_gap_eV": 0.0, "states_at_fermi_level_per_eV_per_atom": 0.22, "unenhanced_sommerfeld_coefficient_mJ_per_K2_per_mol_of_atoms": 0.53, "density_g_per_cm3": 8.66, "volume_Å3_per_atom": 14.71, "magnetic_order": "none", "formation_energy_with_spin_orbit_eV_per_atom": -0.28, "band_gap_with_spin_orbit_eV": 0.0, "states_at_fermi_level_with_spin_orbit_per_eV_per_atom": 0.23, "dimensions_of_bonding": 3, "is_polar": false, "nearest_neighbours_Å": {"Te–O": 1.95, "Ag–O": 2.29}, "neighbours": {"Ag1": "3 O (1 at 2.38, 1 at 2.44 and 1 at 2.70 Å) and 5 Ag at 2.81 to 2.92 Å", "Ag2": "3 O (1 at 2.29, 1 at 2.38 and 1 at 2.58 Å) and 6 Ag at 2.76 to 3.02 Å", "Te": "6 O at 1.95 Å [TeO₆ octahedron]", "O1": "6 Ag at 2.29 Å", "O2": "1 Te at 1.95 Å and 5 Ag at 2.38 to 2.70 Å"}, "lowest_mixture_of_other_formulas": [{"formula": "Ag13O6Te", "space_group": "Fm-3c", "share_of_atoms": 0.429, "formation_energy_eV_per_atom": -0.331, "structure_is_by_analogy": true}, {"formula": "Ag6TeO6", "space_group": "R-3", "share_of_atoms": 0.371, "formation_energy_eV_per_atom": -0.48, "structure_is_by_analogy": true}, {"formula": "Ag3O", "space_group": "P-31m", "share_of_atoms": 0.2, "formation_energy_eV_per_atom": -0.128, "structure_is_from": "the Materials Project"}], "energy_above_that_mixture_meV_per_atom": 61}, "notes_on_the_results": {"notes": ["Through its 3 O, Ag1 shares edges with 1 Ag and 1 Te, and corners with 10 Ag (Ag–O–Ag 64 to 160°) and 1 Te. Through its 3 O, Ag2 shares edges with 2 Ag and 1 Te, and corners with 9 Ag (Ag–O–Ag 64 to 180°). Through its 6 O, Te shares edges with 12 Ag, and corners with 6 Ag.", "No lower state came from starting with parallel spins."]}, "run_times": {"relaxation_and_ground_state": ["The learned potential PET-MAD, first guess at the structure, which DFT may not use (20 atoms): 13 s on 4 vCPUs (Intel Xeon).", "r²SCAN single point, 4 runs (20 atoms): from 13 s (5×5×5 k-mesh, light settings) to 62 s (5×5×5 k-mesh, spin-polarised, light settings) on 4 vCPUs (Intel Xeon), summing to 2.0 min.", "r²SCAN single point (20 atoms, 7×7×7 k-mesh): 28 s on 16 vCPUs (AMD EPYC).", "r²SCAN relaxation (20 atoms, 162 k-points, 7 steps): 14 s on 16 vCPUs (AMD EPYC).", "r²SCAN single point with band energies (20 atoms, 176 k-points, bands at 146 k-points): 88 s on 4 vCPUs (Intel Xeon 6975P-C).", "r²SCAN single point with density of states (20 atoms, 4×4×4 k-mesh, 8×8×8 k-mesh for the density of states): 22 s on 4 vCPUs (Intel Xeon 6975P-C).", "r²SCAN+SOC single point with density of states (20 atoms, 4×4×4 k-mesh, 8×8×8 k-mesh for the density of states): 52 s on 16 vCPUs (AMD EPYC).", "Together these used 41 vCPU-minutes."]}}